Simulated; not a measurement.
{"formula": "Ca3MgGa2", "space_group": "P4/mmm", "property": "optical response and colour of a metal", "method": {"name": "r²SCAN", "program": "dft", "known_error": "In our tests on 21 metals, its reflectance near 633 nm missed the measured one by 4 percentage points in the median, but by 19 to 28 in copper, TiN and AuAl₂, and in an earlier test by 38 in VN."}, "notes": ["The spectrum is that of independent particles, without local fields or spin–orbit coupling. The free electrons' damping isn't calculated, but taken as 0.1 eV. The transitions between bands are smeared by 0.1 eV, and their lifetimes, which would smooth peaks and dips, are left out.", "A reflectance is a flat surface's at normal incidence, and the colour is that of its mirror reflection in daylight. They and ε are means over polarisations. The film is free-standing and has that mean ε, and the sunlight is AM1.5G. The sphere is far smaller than the wavelength, and a value for a range is a mean over photon energy.", "The lowest plasmon is taken as the first energy at which ε₁ rises through zero with an ε₂ under 2, or under 5 if that zero is sharp. The strongest peak of energy loss can lie far higher. Over 8 eV ε₁ often grazes zero, so the plasmon can be many eV wide, and another zero could have counted. Its energy hasn't been tested against measurement."], "structure": {"cell": {"a": 3.672, "c": 11.763}, "sites": [["Ca", "1a", 0, 0, 0], ["Ca", "2g", 0, 0, 0.3057], ["Mg", "1d", 0.5, 0.5, 0.5], ["Ga", "2h", 0.5, 0.5, 0.1584]], "relaxed_in": "r²SCAN", "starting_structure": "a calculated one from the Alexandria database"}, "values": {"unscreened_plasma_energy_of_free_electrons_eV": 5.16, "least_unscreened_plasma_energy_over_polarisations_eV": 4.68, "polarisation_of_plasmon_and_onset": "across c", "lowest_plasmon_eV": 11.01, "interband_onset_eV": null, "reflectance_percent": {"450 nm": 58, "550 nm": 65, "633 nm": 63, "650 nm": 64}, "permittivity_at_633_nm": {"ε1": -8.0, "ε2": 11}, "interband_ε2": {"0.5 eV": 62, "0.75 eV": 50, "1 eV": 30, "1.25 eV": 18, "1.5 eV": 13, "2 eV": 11, "3 eV": 6.0, "5 eV": 4.1}, "plasmonic_quality_−ε1/ε2_at_633_nm": 0.73, "colour_CIELAB": {"L*": 84, "a*": -3, "b*": 5, "C*": 5}, "sunlight_absorbed_by_an_opaque_piece_percent": 30, "daylight_through_a_10_nm_film_percent": 37, "width_of_hyperbolic_range_eV": 0.0, "absorption_of_a_small_sphere_in_water_um2_per_um3": {"400 to 700 nm": 29, "700 to 1350 nm": 4.9}, "mean_interband_ε2_from_800_to_2500_nm": 33}, "ground_state": {"method": "r²SCAN", "program": "dft", "energy_above_hull_meV_per_atom": 53, "magnetic_order": "none"}, "notes_on_the_results": {"notes": ["The free electrons' plasma energy is 5.16 eV (5.4 across c and 4.7 along c). The plasmon is given for light polarised across c, where the crystal conducts best. With the transitions between bands, the lowest plasmon lies at 11.01 eV, where that polarisation's ε₁ rises through zero and ε₂, with the free electrons' part, is 0.26.", "For light polarised across c, the ε₂ of the transitions between bands is already over 1 at 0.3 eV, the lowest energy that is looked at, so no onset is given. A clear window, in which it stays under 1 just above the plasmon, is looked for only where the plasmon lies under 5 eV.", "At 633 nm, depending on the polarisation, it reflects 65% across c and 60% along c, a contrast of 5 points.", "The absorption of a small sphere of it in water has no strong, clear peak between 0.5 and 5 eV, but rises to 109 μm² per μm³ by 5 eV. The sphere's plasmon needs ε₁ near −3.5 and a small ε₂."]}, "run_times": {"this_property": ["r²SCAN single point with independent-particle optics (6 atoms, 392 k-points, 94 bands, k·p interpolation between the k-points): 63 s on 4 vCPUs (AMD EPYC)."]}}